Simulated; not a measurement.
{"formula": "NbMn2", "space_group": "P6_3/mmc", "property": "plasma frequency and Fermi velocity", "method": {"name": "r²SCAN", "program": "The DFT code and BoltzTraP2 26.3.1", "known_error": "In our tests on 28 metals, its plasma frequencies missed the measured ones by 13% in the median and were mostly too high, most of all in the magnets Fe and FeSn, at 1.7 and 2.6 times the measured."}, "notes": ["BoltzTraP2 interpolated the bands from 702 irreducible k-points. The sums over the Fermi surface are at 300 K, without spin–orbit coupling, averaged over magnetic domains. The plasma frequency is Drude's, unscreened. All electrons are taken to have one mean free path λ, which isn't calculated. Correlations that make electrons heavier are left out.", "These are the figures of the magnetic order that is given, and can change much with that order.", "The remaining notes are on the crystal's structure and ground state.", "A non-collinear magnetic order, of which none was calculated, may be lower.", "r²SCAN can give a metal moments that are too large, or that the real one lacks, and can choose the wrong order."], "caution": "The crystal's structure or ground state is in some doubt; see the notes after the results.", "structure": {"cell": {"a": 5.028, "c": 8.047}, "sites": [["Nb", "4f", "1/3", "2/3", 0.069], ["Mn", "2a", 0, 0, 0], ["Mn", "6h", 0.8281, 0.6562, 0.25]], "relaxed_in": "r²SCAN", "starting_structure": "a calculated one from the Materials Project"}, "values": {"plasma_frequency_eV": 1.96, "rms_fermi_velocity_1e5_m_per_s": 1.69, "resistivity_times_mean_free_path_1e-16_ohm_m2": 23.9, "lowest_plasma_frequency_eV": 1.86, "highest_plasma_frequency_eV": 2.15, "resistivity_times_mean_free_path_along_best_axis_1e-16_ohm_m2": 20.0, "resistivity_times_mean_free_path_along_worst_axis_1e-16_ohm_m2": 26.4}, "ground_state": {"method": "r²SCAN", "program": "dft", "energy_above_hull_meV_per_atom": 0, "magnetic_order": "antiferromagnetic"}, "notes_on_the_results": {"notes": ["The plasma frequency is 1.86 eV in the ab plane and 2.15 along c, with a root mean square of 1.96.", "The resistivity times λ is 26.4 × 10⁻¹⁶ Ω m² in the ab plane and 20.0 along c, with a harmonic mean of 23.9.", "The remaining notes are on the crystal's structure and ground state.", "In its magnetic order, a distortion strains the crystal by up to 1.3% and shifts atoms by up to 0.08 Å, which is averaged out in the structure that is given."]}, "run_times": {"this_property": ["r²SCAN single point with band energies, 13 runs (24 atoms, 240 k-points, spin-polarised): from 93 s (bands at 52 k-points) to 3.3 min (bands at 234 k-points) on 16 vCPUs (AMD EPYC), summing to 30 min.", "BoltzTraP2, band interpolation and Boltzmann transport, 4 runs (24 atoms, 28 bands): from 4 s (52 irreducible k-points) to 9 s (702 irreducible k-points) on 4 vCPUs (AMD EPYC), summing to 24 s.", "Together these used 8.0 vCPU-hours."]}}